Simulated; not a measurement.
{"material": "amorphous SiO₂/largely crystalline HfO₂ with an oxide layer of 75% Zr and 25% Hg", "family": "dipole layers between amorphous silica and largely crystalline hafnia", "design": {"dopant": "Zr", "codopant": "Hg", "share": 25}, "added_cations_1e14_per_cm2": {"Hg": 1.81, "Zr": 5.44}, "method": "Learned potentials made this structure. NEP89 quenched the two films, and PET-MAD relaxed them, and then, with every mass set to 25 u, melted the middle of the stack at 5000 K, held it at 3200 K for 4.5 ps, cooled it to 1400 K in 9 ps and then to 100 K, and relaxed it. r²SCAN at 500 eV (PAW, Γ point, dipole correction) then relaxed it for up to 12 steps, towards 0.12 eV/Å. Atoms tagged 0 stayed where the potentials put them, and those tagged 2 moved as one body. The undoped stacks' and crystalline oxides' values were calculated beforehand in the DFT code, with the same PAW files. A threshold shift is the vacuum step of a blank, which is the same stack with a layer of HfO₂, less this stack's.", "check_against_measurements": "This method missed its check: for six elements, differences between mean shifts were 0.32 V off, where 0.25 was allowed and predicting no change gives 0.44. That supports a large change's direction, and not its size. The other quantities are unchecked. No measured shift was compared for Hg. No measured shift was compared for Zr.", "limits": "There is no silicon channel, gate metal or fixed charge, and the layer was put at the interface by hand. The potentials have no explicit long-range electrostatics. PET-MAD's energies favour large dipoles more than r²SCAN's do, so it probably exaggerates differences between layers. The slab's free faces can set its gap. The melt's height is fixed by an assumed volume for each oxide, which the added thickness mostly repeats.", "note": "This is one small glass. Its step scatters from glass to glass by 0.6 to 1.2 V, depending on the layer, so only the mean of many is a prediction. A state's shares are as the DFT code divides it among the atoms, and another division would give other shares.", "zero_of_the_shifts": "The blank only adds HfO₂ to HfO₂, which should shift nothing, yet its vacuum step lies 0.26 ± 0.05 V from that of the stack with no layer, for an unknown cause. So the zero of these shifts is unsure by about that much, and those from the blank were mostly more negative than the measured ones.", "threshold_shift_of_all_cells_V": {"mean": -0.465, "standard_error": 0.078, "cells": 104, "mean_from_the_stack_with_no_layer": -0.166}, "r2SCAN": {"vacuum_step_hafnia_less_silica_eV": -1.389, "slab_gap_eV": 2.107, "highest_filled_state_shares": {"O": 0.95, "Si": 0.0, "Hf": 0.05, "Hg": 0.0, "Zr": 0.0}, "lowest_empty_state_shares": {"O": 0.49, "Si": 0.01, "Hf": 0.06, "Hg": 0.41, "Zr": 0.02}, "threshold_shift_V": 0.421, "largest_force_left_eV_per_angstrom": 0.098, "dopants": {"Hg": {"effective_coordination_number": 3.44, "oxygen_bond_angstrom": 2.23, "share_of_its_oxygens_on_Si": 0.29, "share_of_its_oxygens_on_Hf": 0.71}, "Zr": {"effective_coordination_number": 5.07, "oxygen_bond_angstrom": 2.07, "share_of_its_oxygens_on_Si": 0.46, "share_of_its_oxygens_on_Hf": 0.57}}, "Si_O_Si_bridges": 40, "oxygens_on_one_Si": 16, "O_O_bonds": 0}, "structure_from_the_learned_potentials": {"cell_angstrom": [10.5, 10.5, 29.0], "elements": "O O O Si O O Si O O Si Si Si O O Si Si O Si O Si O Si Si Si O O Si O Si O O O Si Si O O Si O O Si O O Si O O O O O O O O O O Si O Si Si O O Si O O O O O O O O Si O O O O Hf Hf O O O O O O O O Hf Hf O O Hf O O O Hf O O O O Hf Hf O O O O Hf O Hf O O O Hf O Hf Hf O O O O O Hf Hf Hf O O O Hf Hf O O Hf O Hf O O O Hf O Hf O O O O Hf O Hf O Hg O Hg O O O O Zr O O Zr Zr O O O Zr Zr Zr O O O O", "tags": "0110111100111100010000100000110111010111101111010000110011100111100010102121122122212112121111111122221112222122121112211221221112222211211222111111111111111111111111", "positions_angstrom": [[9.99, 1.163, 5.256], [0.932, 4.08, 14.329], [7.267, 2.374, 12.576], [6.334, 0.602, 7.046], [10.42, 8.503, 9.239], [0.388, 5.455, 9.517], [9.982, 4.519, 10.498], [7.588, 0.28, 11.031], [8.33, 4.993, 7.748], [7.31, 4.896, 9.012], [9.91, 1.936, 9.101], [5.63, 7.507, 9.632], [6.03, 2.057, 10.173], [10.467, 2.991, 10.186], [10.016, 8.405, 7.636], [2.273, 7.023, 6.866], [2.165, 5.665, 5.968], [7.459, 9.231, 11.525], [5.89, 4.426, 8.332], [10.462, 2.546, 6.045], [2.137, 4.033, 8.037], [7.879, 7.685, 5.822], [8.465, 1.995, 13.597], [8.198, 4.75, 6.131], [9.816, 9.944, 7.135], [5.176, 10.099, 6.494], [4.969, 8.501, 6.716], [7.59, 0.715, 6.027], [3.523, 2.004, 13.399], [6.79, 6.404, 9.4], [8.616, 7.689, 7.26], [3.945, 0.78, 14.464], [0.756, 5.345, 13.292], [5.906, 2.662, 11.679], [2.608, 6.528, 8.391], [8.35, 4.557, 10.242], [9.007, 10.452, 5.81], [8.591, 3.314, 14.567], [4.448, 6.957, 10.57], [7.201, 1.066, 9.668], [3.16, 6.272, 15.866], [3.49, 7.952, 6.271], [3.651, 7.75, 16.261], [4.735, 1.763, 12.373], [8.297, 2.09, 9.053], [1.093, 10.35, 14.324], [8.546, 9.016, 5.059], [10.297, 4.886, 12.048], [6.987, 0.029, 8.41], [0.841, 7.789, 6.915], [8.214, 6.169, 5.288], [1.482, 3.083, 5.684], [0.748, 9.975, 11.72], [0.798, 0.646, 12.886], [6.249, 7.796, 5.978], [5.566, 3.624, 6.933], [1.985, 5.205, 9.147], [6.398, 8.634, 10.504], [10.129, 0.464, 9.709], [2.477, 4.132, 6.452], [10.492, 2.224, 7.628], [2.082, 1.63, 12.749], [6.967, 8.946, 13.058], [9.915, 1.531, 12.958], [4.824, 0.062, 16.824], [5.664, 2.043, 7.246], [4.088, 3.887, 6.305], [4.992, 8.235, 8.304], [10.207, 9.547, 10.477], [6.736, 4.058, 5.884], [2.76, 4.746, 10.453], [9.41, 3.754, 5.701], [3.528, 0.405, 21.928], [8.788, 0.288, 19.853], [2.115, 5.661, 22.412], [7.053, 9.364, 15.996], [2.282, 9.169, 20.227], [8.736, 2.163, 23.892], [8.738, 9.159, 23.893], [9.766, 6.191, 18.785], [1.0, 0.412, 22.127], [6.251, 3.913, 22.128], [0.678, 9.162, 23.939], [6.814, 4.016, 16.333], [10.032, 0.411, 23.519], [6.689, 3.884, 18.373], [1.928, 7.303, 18.363], [2.116, 9.161, 22.413], [4.758, 5.785, 19.632], [8.737, 5.663, 23.894], [2.099, 2.224, 16.434], [8.47, 3.98, 19.416], [8.018, 2.157, 20.162], [5.434, 4.169, 11.638], [7.69, 5.602, 20.315], [4.502, 7.809, 17.658], [3.589, 7.35, 19.737], [8.877, 10.488, 16.427], [8.779, 7.406, 21.935], [3.486, 9.159, 23.886], [8.78, 0.407, 21.936], [0.678, 2.162, 23.94], [1.117, 5.396, 18.732], [9.965, 8.87, 19.734], [10.167, 3.481, 15.829], [6.252, 0.414, 22.127], [3.526, 3.909, 21.929], [0.998, 3.911, 22.124], [4.779, 7.411, 23.514], [0.936, 4.819, 16.751], [7.368, 9.163, 22.42], [2.114, 2.163, 22.412], [7.474, 9.223, 20.269], [5.926, 2.162, 23.941], [7.364, 7.641, 18.175], [4.789, 2.022, 19.458], [10.455, 0.655, 18.802], [4.779, 0.411, 23.513], [10.032, 3.911, 23.518], [1.331, 2.173, 18.508], [2.17, 1.887, 20.244], [1.001, 7.411, 22.126], [6.253, 7.413, 22.129], [4.688, 3.96, 18.895], [4.779, 3.911, 23.513], [5.926, 5.661, 23.941], [7.739, 0.162, 18.07], [6.139, 9.172, 18.072], [3.577, 3.407, 14.18], [7.366, 2.163, 22.419], [3.484, 2.16, 23.883], [3.486, 5.663, 23.884], [0.679, 5.66, 23.939], [10.032, 7.411, 23.518], [9.023, 8.802, 11.337], [8.502, 7.413, 19.822], [3.528, 7.407, 21.928], [2.185, 5.852, 20.338], [4.84, 9.279, 19.639], [8.777, 3.91, 21.936], [7.367, 5.662, 22.421], [5.926, 9.164, 23.94], [3.712, 0.467, 19.896], [0.024, 3.598, 19.155], [0.622, 8.348, 14.205], [2.432, 0.287, 18.182], [8.962, 6.823, 16.541], [8.74, 4.14, 17.132], [2.674, 3.936, 18.318], [2.408, 8.857, 16.3], [2.199, 5.923, 12.893], [2.874, 0.326, 16.136], [6.326, 2.176, 15.717], [10.025, 1.613, 16.405], [1.027, 9.131, 18.538], [2.863, 4.286, 15.925], [10.393, 6.486, 14.177], [7.127, 5.951, 15.528], [5.282, 6.332, 13.275], [6.276, 7.45, 14.33], [3.965, 5.554, 11.833], [5.954, 0.384, 15.114], [4.674, 8.36, 15.121], [10.062, 8.946, 16.82], [8.077, 0.676, 14.534], [4.773, 4.196, 16.801]]}, "structure_after_r2SCAN": {"cell_angstrom": [10.5, 10.5, 29.0], "elements": "O O O Si O O Si O O Si Si Si O O Si Si O Si O Si O Si Si Si O O Si O Si O O O Si Si O O Si O O Si O O Si O O O O O O O O O O Si O Si Si O O Si O O O O O O O O Si O O O O Hf Hf O O O O O O O O Hf Hf O O Hf O O O Hf O O O O Hf Hf O O O O Hf O Hf O O O Hf O Hf Hf O O O O O Hf Hf Hf O O O Hf Hf O O Hf O Hf O O O Hf O Hf O O O O Hf O Hf O Hg O Hg O O O O Zr O O Zr Zr O O O Zr Zr Zr O O O O", "tags": "0110111100111100010000100000110111010111101111010000110011100111100010102121122122212112121111111122221112222122121112211221221112222211211222111111111111111111111111", "positions_angstrom": [[9.99, 1.163, 5.256], [0.872, 4.163, 14.198], [7.208, 2.451, 12.402], [6.334, 0.602, 7.046], [10.398, 8.494, 9.238], [0.344, 5.458, 9.433], [9.958, 4.537, 10.442], [7.535, 0.326, 11.004], [8.33, 4.993, 7.748], [7.31, 4.896, 9.012], [9.892, 1.951, 9.09], [5.623, 7.502, 9.623], [5.977, 2.083, 10.05], [10.452, 3.004, 10.176], [10.016, 8.405, 7.636], [2.273, 7.023, 6.866], [2.165, 5.665, 5.968], [7.415, 9.277, 11.485], [5.89, 4.426, 8.332], [10.462, 2.546, 6.045], [2.137, 4.033, 8.037], [7.879, 7.685, 5.822], [8.398, 2.035, 13.406], [8.198, 4.75, 6.131], [9.816, 9.944, 7.135], [5.176, 10.099, 6.494], [4.969, 8.501, 6.716], [7.59, 0.715, 6.027], [3.434, 2.122, 13.197], [6.787, 6.405, 9.4], [8.616, 7.689, 7.26], [3.816, 0.921, 14.287], [0.684, 5.455, 13.2], [5.843, 2.734, 11.527], [2.608, 6.528, 8.391], [8.325, 4.539, 10.238], [9.007, 10.452, 5.81], [8.558, 3.364, 14.336], [4.424, 6.974, 10.555], [7.179, 1.099, 9.629], [2.974, 6.345, 15.685], [3.49, 7.952, 6.271], [3.479, 7.821, 16.067], [4.677, 1.837, 12.221], [8.283, 2.12, 9.029], [1.086, 10.465, 14.205], [8.546, 9.016, 5.059], [10.244, 4.979, 11.966], [6.987, 0.029, 8.41], [0.841, 7.789, 6.915], [8.214, 6.169, 5.288], [1.482, 3.083, 5.684], [0.741, 9.976, 11.659], [0.76, 0.712, 12.749], [6.249, 7.796, 5.978], [5.566, 3.624, 6.933], [1.953, 5.212, 9.129], [6.382, 8.65, 10.467], [10.082, 0.472, 9.69], [2.477, 4.132, 6.452], [10.492, 2.224, 7.628], [2.006, 1.725, 12.534], [6.872, 9.013, 12.997], [9.851, 1.544, 12.797], [4.678, 0.117, 16.599], [5.664, 2.043, 7.246], [4.088, 3.887, 6.305], [4.992, 8.235, 8.304], [10.177, 9.556, 10.448], [6.736, 4.058, 5.884], [2.671, 4.754, 10.467], [9.41, 3.754, 5.701], [3.34, 0.443, 21.689], [8.618, 0.326, 19.619], [1.927, 5.7, 22.174], [6.883, 9.405, 15.784], [2.094, 9.216, 19.991], [8.548, 2.201, 23.653], [8.55, 9.197, 23.654], [9.546, 6.149, 18.606], [0.812, 0.45, 21.888], [6.063, 3.952, 21.889], [0.49, 9.201, 23.7], [6.646, 4.085, 16.156], [9.844, 0.45, 23.281], [6.509, 3.939, 18.176], [1.731, 7.335, 18.143], [1.928, 9.2, 22.174], [4.57, 5.834, 19.401], [8.549, 5.702, 23.656], [1.923, 2.301, 16.193], [8.306, 4.037, 19.192], [7.865, 2.194, 19.916], [5.396, 4.244, 11.485], [7.473, 5.642, 20.087], [4.332, 7.862, 17.458], [3.4, 7.39, 19.504], [8.717, 10.519, 16.201], [8.591, 7.444, 21.696], [3.298, 9.198, 23.647], [8.592, 0.446, 21.698], [0.489, 2.201, 23.702], [0.929, 5.43, 18.525], [9.767, 8.871, 19.448], [10.04, 3.503, 15.661], [6.064, 0.452, 21.888], [3.338, 3.947, 21.69], [0.81, 3.95, 21.886], [4.591, 7.45, 23.275], [0.766, 4.898, 16.556], [7.18, 9.201, 22.181], [1.926, 2.201, 22.173], [7.282, 9.269, 20.022], [5.737, 2.2, 23.702], [7.181, 7.683, 17.929], [4.61, 2.068, 19.231], [10.309, 0.669, 18.61], [4.591, 0.449, 23.274], [9.844, 3.95, 23.28], [1.166, 2.209, 18.293], [1.992, 1.927, 20.024], [0.813, 7.449, 21.888], [6.064, 7.452, 21.89], [4.505, 4.011, 18.672], [4.591, 3.95, 23.275], [5.738, 5.7, 23.703], [7.585, 0.208, 17.838], [5.982, 9.235, 17.876], [3.474, 3.559, 13.913], [7.178, 2.201, 22.18], [3.296, 2.198, 23.644], [3.298, 5.701, 23.645], [0.491, 5.699, 23.7], [9.843, 7.449, 23.28], [8.983, 8.855, 11.33], [8.291, 7.439, 19.581], [3.34, 7.446, 21.689], [2.008, 5.89, 20.113], [4.664, 9.336, 19.427], [8.588, 3.948, 21.698], [7.179, 5.701, 22.182], [5.738, 9.202, 23.702], [3.538, 0.513, 19.664], [-0.142, 3.612, 18.926], [0.588, 8.435, 14.095], [2.278, 0.357, 17.948], [8.878, 6.885, 16.312], [8.577, 4.13, 16.933], [2.499, 3.979, 18.102], [2.237, 8.925, 16.139], [2.112, 6.083, 12.825], [2.702, 0.4, 15.904], [6.218, 2.248, 15.494], [9.881, 1.632, 16.238], [0.864, 9.182, 18.313], [2.689, 4.368, 15.71], [10.299, 6.583, 14.074], [7.046, 6.018, 15.405], [5.195, 6.317, 13.27], [6.163, 7.528, 14.263], [3.895, 5.59, 11.816], [5.812, 0.458, 14.899], [4.484, 8.432, 14.917], [9.897, 8.967, 16.563], [7.967, 0.729, 14.336], [4.606, 4.256, 16.586]]}, "run_times": ["melt and quench of 2 cells with the learned potential PET-MAD, 64 runs (166 atoms): 2,075 to 6,027 s each on 4 vCPUs (AMD EPYC, Intel Xeon).", "r²SCAN relaxation, 120 runs (166 atoms): 161 to 1,134 s each on 16 vCPUs (AMD EPYC, Intel Xeon).", "HSE06 single point, 3 runs (166 atoms): 475 to 554 s each on 16 vCPUs (AMD EPYC)."]}